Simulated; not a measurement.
{"case": "Bi in place of N at the interface of In₀.₂₅Ga₀.₇₅N on GaN(0001)", "method": "The results below are calculated by density functional theory, and not measured. Each follows the name of its functional. The learned potential PET-MAD relaxed 95 starting structures. From its lowest, undistorted sites and displacements of the best, r²SCAN in our DFT code (PAW, 500 eV, Gaussian smearing of 0.1 eV) relaxed 22 to 0.02 eV/Å on a shifted 4×4 k-mesh, and gave the listed sites' values on 10×10. The cell keeps the clean superlattice's size. HSE06, also in our DFT code, ran on the whole cell at r²SCAN's structures. Its value is its difference from r²SCAN on 4×4, added to r²SCAN's. Taking that on 3×3 instead moves the energies and shifts that are given by up to 0.01 eV. Band edges are the bulk crystal's in the same functional, placed in the cell by the potential at its atoms. For the lower density, only each region's lowest site, and any undistorted rival of a distorted one, were relaxed again by r²SCAN in a wider cell, with spin where they had it and values on 5×5. The meshes leave a change of under about 0.03 eV between the densities unresolved. A site has spin only where a moment is given. Nothing has spin–orbit coupling.", "check_against_measurements": "Eight partition energies, of B, P and As between Si or Ge and SiGe and of Be and Zn at junctions on GaAs and InP, were compared with values worked out from measured concentrations, after scaling to the measured alloy where that differed. r²SCAN had the preferred side right in all eight and missed them by 0.05 eV (root mean square), and HSE06 by 0.07 eV, against 0.12 eV for guessing no preference. Arsenic was tested only against Ge, and the values on Si are means over two ordered alloys, of which that with 25% Ge gave P no preference. No measurement tested the segregation energies to the interface itself, the shifts, the offsets, any interstitial, any other dopant or host, or any other sort of junction.", "numerical_checks": "In 13 cases at such junctions, r²SCAN single points in VASP came within 0.02 eV of our DFT code's for one segregation energy each and any shift, and a finer k-mesh moved those by up to 0.02 eV. A longer search found no lower site for that energy. In eight more, with Li, Na, Cu, Br, Tl, Pb, Sc and Cd, r²SCAN in VASP came within 0.03 eV.", "limits": "This is one ordered interface at 0 K, with one dopant atom in each cell. It has no steps, dislocations, vacancies, clusters or second phases, which can dominate a real sample, and nothing tests whether so much of the dopant would dissolve.", "interface": "Calculated figures here are r²SCAN's, unless another method is named. The cell is a coherent (0001) superlattice of 23 Å of GaN and 24 Å of In₀.₂₅Ga₀.₇₅N, in the wurtzite structure, at r²SCAN's lattice constant of GaN (a = 3.183 Å). The In₀.₂₅Ga₀.₇₅N is compressed by 2.8% in the plane. The In₀.₂₅Ga₀.₇₅N is an ordered stand-in for the random alloy, in which every N has one In and three Ga neighbours. The two interfaces have opposite polarisation charges, and the doped one, in the cell's middle, has the In₀.₂₅Ga₀.₇₅N on the Ga-polar face. In the clean cell no carriers screen those charges, so an electron's energy changes by +0.24 eV/nm upwards through the GaN and by −0.24 through the In₀.₂₅Ga₀.₇₅N. These fields depend on the layers' thicknesses, and a dopant's carriers can screen them. The atoms and the period were relaxed in r²SCAN from the ideal lattice's sites. No intermixed or stepped interface was tried, and there are no dislocations.", "definitions": "The segregation energy is that of the cell with Bi on the lowest site found at the interface, less that with it on the lowest found in one side's interior, both in place of N. It is negative where the dopant prefers the interface, which reaches from about 4.4 Å under the boundary to 2.7 Å over it. The boundary is the height at which GaN, below, meets In₀.₂₅Ga₀.₇₅N. The energies in sites count from that lowest site at the interface. Every cell is neutral and has one dopant, so in an interior too the dopants form a sheet. Its carriers can pass to the other side, 1 to 2 nm away, so that reference isn't a bulk crystal's at a set Fermi level. The shift is the rise that the dopant gives to the bands of In₀.₂₅Ga₀.₇₅N against those of GaN, from the electrostatic potential at each side's deep atoms, followed along its slope to the boundary. Only one of the cell's two interfaces is doped. An offset is the edge of In₀.₂₅Ga₀.₇₅N less that of GaN. It wasn't tried in place of Ga or In or as an interstitial, where it may lie lower.", "warnings": ["Some of these results are doubtful; see the notes after them."], "dopant_density_in_1e14_per_cm2": 2.85, "segregation_energy_eV": {"from the interior of GaN": {"r2SCAN": -0.7, "HSE06": -0.66}, "from the interior of In₀.₂₅Ga₀.₇₅N": {"r2SCAN": -0.09, "HSE06": -0.07}}, "band_offset_shift_eV": {"r2SCAN": null, "HSE06": null}, "lowest_site_at_the_interface": {"relaxed_in": "r2SCAN", "place": "the first atomic layer of In₀.₂₅Ga₀.₇₅N", "sort": "in place of N", "height_over_the_boundary_A": 0.8, "neighbours": "4 Ga at 2.38 to 2.42 Å", "replaces_atom": 75}, "partition_energy_eV": {"inside In₀.₂₅Ga₀.₇₅N less inside GaN": {"r2SCAN": -0.61, "HSE06": -0.59}}, "band_offsets_eV": {"r2SCAN": {"clean": {"valence": 0.21, "conduction": -0.57}}, "HSE06": {"clean": {"valence": 0.21, "conduction": -0.6}}}, "at_a_lower_density_in_r2SCAN": {"dopant_density_in_1e14_per_cm2": 0.95, "segregation_energy_eV": {"from the interior of GaN": -1.01, "from the interior of In₀.₂₅Ga₀.₇₅N": 0.05}, "band_offset_shift_eV": null, "neighbours_at_the_interface": "4 Ga at 2.44 to 2.45 Å"}, "sites": [{"relaxed_in": "r2SCAN", "place": "the interior of GaN", "sort": "in place of N", "height_over_the_boundary_A": -12.3, "neighbours": "4 Ga at 2.37 to 2.40 Å", "replaces_atom": 33, "counts_as_the_interface": false, "energy_eV": {"r2SCAN": 0.7, "HSE06": 0.66}}, {"relaxed_in": "r2SCAN", "place": "the sixth atomic layer of GaN", "sort": "in place of N", "height_over_the_boundary_A": -7.1, "neighbours": "4 Ga at 2.37 to 2.40 Å", "replaces_atom": 51, "counts_as_the_interface": false, "energy_eV": {"r2SCAN": 0.68}}, {"relaxed_in": "r2SCAN", "place": "the fourth atomic layer of GaN", "sort": "in place of N", "height_over_the_boundary_A": -4.5, "neighbours": "4 Ga at 2.37 to 2.40 Å", "replaces_atom": 57, "counts_as_the_interface": true, "energy_eV": {"r2SCAN": 0.64}, "band_offset_shift_eV": {"r2SCAN": null}}, {"relaxed_in": "r2SCAN", "place": "the second atomic layer of GaN", "sort": "in place of N", "height_over_the_boundary_A": -1.9, "neighbours": "4 Ga at 2.37 to 2.40 Å", "replaces_atom": 65, "counts_as_the_interface": true, "energy_eV": {"r2SCAN": 0.68}, "band_offset_shift_eV": {"r2SCAN": null}}, {"relaxed_in": "r2SCAN", "place": "the second atomic layer of GaN", "sort": "in place of N", "height_over_the_boundary_A": -1.9, "neighbours": "4 Ga at 2.37 to 2.41 Å", "replaces_atom": 67, "counts_as_the_interface": true, "energy_eV": {"r2SCAN": 0.52}, "band_offset_shift_eV": {"r2SCAN": null}}, {"relaxed_in": "r2SCAN", "place": "the first atomic layer of In₀.₂₅Ga₀.₇₅N", "sort": "in place of N", "height_over_the_boundary_A": 0.8, "neighbours": "4 Ga at 2.38 to 2.42 Å", "replaces_atom": 75, "counts_as_the_interface": true, "energy_eV": {"r2SCAN": 0.0, "HSE06": 0.0}, "band_offset_shift_eV": {"r2SCAN": null, "HSE06": null}}, {"relaxed_in": "r2SCAN", "place": "the interior of In₀.₂₅Ga₀.₇₅N", "sort": "in place of N", "height_over_the_boundary_A": 11.5, "neighbours": "3 Ga at 2.38 Å and 1 In at 2.57 Å", "replaces_atom": 107, "moved_off_that_site_A": 0.5, "largest_move_of_another_atom_A": 0.7, "counts_as_the_interface": false, "energy_eV": {"r2SCAN": 0.09, "HSE06": 0.07}}], "change_in_an_electrons_potential_energy": {"about": "In r²SCAN, with the dopant on that lowest site: the median over the other atoms in slices of 4 Å, against the deep atoms of GaN.", "height_over_the_boundary_A": [-22, -18, -14, -10, -6, -2, 2, 6, 10, 14, 18, 22], "eV": [0.18, 0.12, 0.05, -0.02, -0.1, -0.15, -0.17, -0.02, 0.07, 0.18, 0.22, 0.22]}, "why_null": ["For r²SCAN's shift, HSE06's shift, the lower density's shift and a shift in sites: the doped cell has a partly filled band or bent bands, so that the shift depends on where it's read."], "structures": {"about": "Cartesian positions in Å, both relaxed in r²SCAN. The doped one has the lowest site at the interface, and began from PET-MAD's relaxed structure. Atoms count from 1.", "cell": [[6.3656, 0.0, 0.0], [-3.1828, 5.5127, 0.0], [0.0, 0.0, 47.6252]], "boundary_z": 23.07, "clean": ["N 0.000 1.827 0.677", "N -1.602 4.600 0.676", "N 3.183 1.838 0.812", "N 1.601 4.600 0.677", "Ga 1.579 0.912 1.369", "Ga 4.786 0.912 1.369", "Ga 0.000 3.675 1.312", "Ga 3.182 3.690 1.369", "N 1.584 0.915 3.312", "N 4.781 0.915 3.312", "N 0.000 3.676 3.276", "N 3.182 3.684 3.312", "Ga 0.000 1.843 3.950", "Ga -1.588 4.592 3.950", "Ga 3.183 1.838 3.939", "Ga 1.587 4.592 3.950", "N 0.000 1.841 5.897", "N -1.589 4.593 5.897", "N 3.182 1.838 5.890", "N 1.588 4.593 5.897", "Ga 1.592 0.920 6.538", "Ga 4.773 0.920 6.538", "Ga -0.001 3.676 6.546", "Ga 3.182 3.675 6.538", "N 1.591 0.919 8.487", "N 4.774 0.919 8.487", "N -0.001 3.676 8.492", "N 3.182 3.676 8.487", "Ga 0.000 1.838 9.133", "Ga -1.593 4.595 9.133", "Ga 3.182 1.838 9.132", "Ga 1.591 4.595 9.133", "N -0.001 1.838 11.081", "N -1.592 4.595 11.081", "N 3.182 1.838 11.080", "N 1.591 4.595 11.081", "Ga 1.591 0.919 11.726", "Ga 4.773 0.919 11.726", "Ga -0.001 3.676 11.726", "Ga 3.182 3.675 11.726", "N 1.591 0.919 13.674", "N 4.773 0.919 13.674", "N -0.001 3.676 13.675", "N 3.182 3.675 13.674", "Ga -0.001 1.837 14.319", "Ga -1.593 4.595 14.319", "Ga 3.182 1.838 14.320", "Ga 1.591 4.595 14.319", "N -0.002 1.837 16.267", "N -1.594 4.595 16.267", "N 3.181 1.838 16.268", "N 1.591 4.595 16.267", "Ga 1.590 0.919 16.914", "Ga 4.772 0.919 16.914", "Ga -0.002 3.676 16.907", "Ga 3.181 3.675 16.914", "N 1.590 0.919 18.863", "N 4.772 0.919 18.864", "N -0.002 3.675 18.853", "N 3.181 3.675 18.863", "Ga -0.002 1.843 19.503", "Ga -1.589 4.592 19.503", "Ga 3.181 1.838 19.513", "Ga 1.585 4.592 19.504", "N -0.002 1.847 21.450", "N -1.586 4.589 21.450", "N 3.181 1.838 21.468", "N 1.581 4.589 21.450", "Ga 1.579 0.913 22.090", "Ga 4.782 0.913 22.090", "Ga -0.002 3.675 22.125", "Ga 3.181 3.687 22.090", "N 1.507 0.871 24.020", "N 4.854 0.871 24.020", "N -0.002 3.675 24.101", "N 3.180 3.769 24.020", "Ga -0.002 1.816 24.722", "Ga -1.612 4.604 24.722", "In 3.181 1.837 24.815", "Ga 1.608 4.604 24.722", "N -0.002 1.739 26.676", "N -1.678 4.642 26.676", "N 3.181 1.837 26.949", "N 1.674 4.642 26.676", "Ga 1.552 0.896 27.436", "Ga 4.810 0.896 27.436", "In -0.002 3.674 27.480", "Ga 3.181 3.719 27.436", "N 1.494 0.863 29.384", "N 4.869 0.863 29.384", "N -0.001 3.674 29.625", "N 3.182 3.785 29.384", "Ga -0.001 1.798 30.142", "Ga -1.627 4.613 30.142", "In 3.182 1.837 30.155", "Ga 1.625 4.613 30.143", "N -0.001 1.730 32.087", "N -1.685 4.647 32.087", "N 3.182 1.837 32.310", "N 1.684 4.647 32.087", "Ga 1.559 0.900 32.838", "Ga 4.805 0.900 32.838", "In -0.001 3.675 32.864", "Ga 3.182 3.711 32.838", "N 1.499 0.866 34.784", "N 4.866 0.866 34.784", "N 0.000 3.675 35.015", "N 3.182 3.782 34.784", "Ga 0.000 1.800 35.537", "Ga -1.625 4.613 35.536", "In 3.183 1.838 35.562", "Ga 1.624 4.613 35.536", "N 0.000 1.731 37.482", "N -1.685 4.648 37.482", "N 3.183 1.838 37.712", "N 1.684 4.648 37.482", "Ga 1.559 0.901 38.235", "Ga 4.806 0.901 38.235", "In 0.000 3.676 38.259", "Ga 3.182 3.713 38.235", "N 1.500 0.867 40.180", "N 4.865 0.867 40.180", "N 0.000 3.676 40.410", "N 3.183 3.781 40.180", "Ga 0.000 1.800 40.930", "Ga -1.625 4.614 40.930", "In 3.183 1.839 40.966", "Ga 1.625 4.614 40.930", "N 0.000 1.730 42.874", "N -1.685 4.649 42.874", "N 3.183 1.838 43.121", "N 1.685 4.649 42.874", "Ga 1.553 0.898 43.634", "Ga 4.812 0.898 43.634", "In 0.000 3.676 43.645", "Ga 3.183 3.720 43.634", "N 1.487 0.859 45.581", "N 4.878 0.859 45.581", "N 0.000 3.676 45.788", "N 3.183 3.797 45.581", "Ga 0.000 1.813 46.339", "Ga -1.613 4.607 46.339", "In 3.183 1.838 46.310", "Ga 1.613 4.607 46.339"], "doped": ["N 0.015 1.838 0.719", "N -1.586 4.611 0.719", "N 3.198 1.849 0.851", "N 1.616 4.611 0.719", "Ga 1.594 0.924 1.394", "Ga 4.801 0.924 1.394", "Ga 0.015 3.687 1.338", "Ga 3.197 3.701 1.394", "N 1.598 0.925 3.331", "N 4.795 0.925 3.331", "N 0.014 3.686 3.295", "N 3.197 3.693 3.331", "Ga 0.014 1.853 3.952", "Ga -1.573 4.602 3.952", "Ga 3.197 1.848 3.940", "Ga 1.601 4.602 3.952", "N 0.013 1.849 5.893", "N -1.576 4.601 5.893", "N 3.196 1.846 5.886", "N 1.602 4.601 5.893", "Ga 1.606 0.928 6.516", "Ga 4.786 0.928 6.516", "Ga 0.013 3.684 6.524", "Ga 3.196 3.683 6.516", "N 1.605 0.926 8.459", "N 4.787 0.927 8.459", "N 0.013 3.683 8.463", "N 3.196 3.682 8.459", "Ga 0.013 1.844 9.086", "Ga -1.579 4.602 9.086", "Ga 3.196 1.845 9.088", "Ga 1.605 4.602 9.086", "N 0.013 1.844 11.028", "N -1.579 4.601 11.028", "N 3.195 1.844 11.031", "N 1.604 4.601 11.028", "Ga 1.602 0.924 11.655", "Ga 4.789 0.924 11.655", "Ga 0.013 3.682 11.655", "Ga 3.195 3.684 11.655", "N 1.601 0.923 13.598", "N 4.790 0.923 13.598", "N 0.013 3.682 13.599", "N 3.195 3.686 13.598", "Ga 0.013 1.846 14.229", "Ga -1.577 4.599 14.229", "Ga 3.195 1.844 14.208", "Ga 1.602 4.599 14.229", "N 0.013 1.848 16.176", "N -1.576 4.599 16.176", "N 3.196 1.845 16.139", "N 1.601 4.599 16.176", "Ga 1.618 0.934 16.783", "Ga 4.774 0.934 16.783", "Ga 0.013 3.682 16.820", "Ga 3.196 3.667 16.784", "N 1.632 0.942 18.718", "N 4.760 0.943 18.718", "N 0.013 3.683 18.790", "N 3.196 3.652 18.718", "Ga 0.013 1.787 19.331", "Ga -1.629 4.631 19.332", "Ga 3.196 1.846 19.462", "Ga 1.655 4.631 19.332", "N 0.013 1.769 21.257", "N -1.645 4.642 21.257", "N 3.196 1.847 21.459", "N 1.671 4.642 21.257", "Ga 1.578 0.910 22.088", "Ga 4.815 0.911 22.083", "Ga 0.012 3.683 21.464", "Ga 3.197 3.717 22.088", "N 1.518 0.869 24.069", "N 4.878 0.879 24.070", "Bi 0.030 3.677 23.887", "N 3.206 3.793 24.069", "Ga 0.022 1.582 25.013", "Ga -1.784 4.725 25.007", "In 3.195 1.850 24.876", "Ga 1.842 4.733 25.012", "N 0.018 1.697 26.927", "N -1.703 4.680 26.926", "N 3.200 1.850 27.063", "N 1.741 4.682 26.926", "Ga 1.599 0.922 27.674", "Ga 4.803 0.925 27.675", "In 0.019 3.686 27.582", "Ga 3.202 3.701 27.674", "N 1.525 0.883 29.592", "N 4.876 0.884 29.592", "N 0.019 3.688 29.750", "N 3.201 3.786 29.592", "Ga 0.018 1.824 30.314", "Ga -1.596 4.620 30.314", "In 3.201 1.851 30.383", "Ga 1.633 4.621 30.314", "N 0.019 1.748 32.248", "N -1.663 4.660 32.248", "N 3.201 1.852 32.506", "N 1.700 4.660 32.248", "Ga 1.573 0.912 33.001", "Ga 4.829 0.912 33.001", "In 0.019 3.690 33.031", "Ga 3.201 3.732 33.001", "N 1.514 0.879 34.933", "N 4.888 0.879 34.932", "N 0.018 3.691 35.166", "N 3.201 3.801 34.932", "Ga 0.018 1.815 35.680", "Ga -1.606 4.629 35.680", "In 3.201 1.853 35.695", "Ga 1.643 4.629 35.680", "N 0.018 1.745 37.612", "N -1.667 4.664 37.612", "N 3.201 1.854 37.836", "N 1.703 4.664 37.612", "Ga 1.579 0.917 38.354", "Ga 4.823 0.917 38.354", "In 0.018 3.691 38.377", "Ga 3.201 3.727 38.354", "N 1.518 0.882 40.287", "N 4.883 0.882 40.288", "N 0.017 3.691 40.518", "N 3.200 3.796 40.287", "Ga 0.017 1.815 41.027", "Ga -1.607 4.629 41.027", "In 3.200 1.853 41.061", "Ga 1.642 4.629 41.027", "N 0.017 1.743 42.961", "N -1.670 4.664 42.961", "N 3.199 1.852 43.208", "N 1.703 4.663 42.961", "Ga 1.570 0.911 43.708", "Ga 4.829 0.911 43.708", "In 0.017 3.690 43.714", "Ga 3.199 3.734 43.708", "N 1.501 0.871 45.646", "N 4.896 0.871 45.646", "N 0.015 3.689 45.850", "N 3.198 3.811 45.646", "Ga 0.016 1.827 46.390", "Ga -1.597 4.619 46.390", "In 3.198 1.851 46.354", "Ga 1.628 4.619 46.390"]}, "notes_on_the_results": {"warnings": ["The clean cell has a built-in field, so its band edges are followed to the boundary, and in r²SCAN its offsets change by 0.05 eV for each Å by which that is placed differently.", "The cell's built-in field acts on any carriers that the dopant frees, so its values depend on the layers' thickness.", "In r²SCAN the segregation energy from GaN changes by −0.31 eV at the lower density, so the main value isn't a lone dopant's."]}, "run_times": ["r²SCAN relaxation in our DFT code, 24 runs (144 atoms): 91 to 399 s each on 16 vCPUs (AMD EPYC, Intel Xeon).", "search of the dopant's sites with the learned potential PET-MAD (144 atoms): 292 s on 16 vCPUs (AMD EPYC).", "r²SCAN single point in our DFT code, 16 runs (144 atoms): 60 to 634 s each on 16 vCPUs (AMD EPYC, Intel Xeon).", "r²SCAN single point in our DFT code, 7 runs (144 atoms): 289 to 382 s each on 32 vCPUs (AMD EPYC).", "HSE06 single point in our DFT code, 8 runs (144 atoms): 105 to 232 s each on 32 vCPUs (AMD EPYC).", "r²SCAN relaxation in our DFT code, 4 runs (432 atoms): 257 to 855 s each on 32 vCPUs (AMD EPYC).", "r²SCAN single point in our DFT code, 4 runs (432 atoms): 497 to 1,473 s each on 60 vCPUs (Intel Xeon).", "r²SCAN band edges of a bulk crystal in our DFT code, 4 runs (4 to 16 atoms): 6 to 20 s each on 16 vCPUs (AMD EPYC).", "HSE06 band edges of a bulk crystal in our DFT code, 2 runs (4 to 16 atoms): 10 to 43 s each on 16 vCPUs (AMD EPYC)."]}